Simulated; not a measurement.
{"formula": "Y4Au3In", "space_group": "P4/mmm", "property": "plasma frequency and Fermi velocity", "method": {"name": "r²SCAN", "program": "The DFT code and BoltzTraP2 26.3.1", "known_error": "In our tests on 28 metals, its plasma frequencies missed the measured ones by 13% in the median and were mostly too high, most of all in the magnets Fe and FeSn, at 1.7 and 2.6 times the measured."}, "notes": ["BoltzTraP2 interpolated the bands from 686 irreducible k-points. The sums over the Fermi surface are at 300 K, without spin–orbit coupling. The plasma frequency is Drude's, unscreened. All electrons are taken to have one mean free path λ, which isn't calculated. Correlations that make electrons heavier are left out."], "values": {"plasma_frequency_eV": 3.98, "rms_fermi_velocity_1e5_m_per_s": 5.24, "resistivity_times_mean_free_path_1e-16_ohm_m2": 17.4, "lowest_plasma_frequency_eV": 3.76, "highest_plasma_frequency_eV": 4.09, "resistivity_times_mean_free_path_along_best_axis_1e-16_ohm_m2": 16.8, "resistivity_times_mean_free_path_along_worst_axis_1e-16_ohm_m2": 18.7}, "structure": {"cell": {"a": 5.11, "c": 7.346}, "sites": [["Y", "4i", 0, 0.5, 0.2407], ["Au", "1a", 0, 0, 0], ["Au", "1b", 0, 0, 0.5], ["Au", "1c", 0.5, 0.5, 0], ["In", "1d", 0.5, 0.5, 0.5]], "relaxed_in": "r²SCAN", "starting_structure": "a calculated one from the Alexandria database"}, "ground_state": {"method": "r²SCAN", "program": "dft", "energy_above_hull_meV_per_atom": 57, "magnetic_order": "none"}, "notes_on_the_results": {"notes": ["The plasma frequency is 4.09 eV in the ab plane and 3.76 along c, with a root mean square of 3.98. On their own k-mesh, these sums have 0.53 states per eV and atom at the Fermi level.", "The resistivity times λ is 16.8 × 10⁻¹⁶ Ω m² in the ab plane and 18.7 along c, with a harmonic mean of 17.4."]}, "run_times": {"this_property": ["r²SCAN single point with band energies, 2 runs (8 atoms, 256 k-points): 14 s (bands at 50 k-points) and 17 s (bands at 120 k-points) on 4 vCPUs (AMD EPYC).", "r²SCAN single point with band energies, 5 runs (8 atoms, 256 k-points): from 8 s (bands at 275 k-points) to 19 s (bands at 686 k-points) on 16 vCPUs (AMD EPYC), summing to 67 s.", "BoltzTraP2, band interpolation and Boltzmann transport, 4 runs (8 atoms, 8 bands): from 4 s (50 irreducible k-points) to 8 s (686 irreducible k-points) on 4 vCPUs (AMD EPYC), summing to 25 s.", "Together these used 22 vCPU-minutes."]}}